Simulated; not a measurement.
{"what": "Modifying a surface, as before an etch: added S, on bare Ag(100)", "coverage": "4 S atoms in the cell, which is 3.0 per nm², or 1/4 for each (1×1) cell of the unreconstructed face", "series": "The coverage changes, through 1, 4, 8, 12, 16 and 24 in the cell.", "method": "Plane-wave PAW DFT in our DFT code, with a smooth cutoff centred on 570 eV, a Γ-centred 3×3 mesh, a dipole correction, and Gaussian smearing of 0.2 eV, extrapolated to zero. Slabs and gases were relaxed in r²SCAN+rVV10. RPBE and rev-vdW-DF2 are single points on the r²SCAN+rVV10 structures and lattice, and of those only rev-vdW-DF2 has dispersion. The cell keeps the untreated lattice, so a modified layer can be strained. Energies have no zero-point, thermal or spin–orbit terms, and none is a barrier. Each slab's energy had a search for lower electronic states, spin-polarised ones included. Each gas is the lowest of a few shapes, in each functional's own lowest spin, which needn't be the measured ground state.", "starting_surface": "Ag₈₀, over 132.9 Å². The slab was cut from the bulk crystal, with 5 atomic layers. The lowest 2 are held at the bulk's places.", "search": "Basin hopping with short anneals, on the learned potentials PET-MAD-XS and PET-MAD-S (1.6), which have no spin, tried 9,387 structures, with the added atoms on the surface, in its bonds and beneath it. The lowest structures with other added elements were also tried here, first on a learned potential. The surface's own atoms could move, but none was added or lost. A structure didn't count if a molecule had come off, if two like added atoms had bonded, if one lay among the held atoms, or if it stood over 6 Å above the starting top. DFT calculated 16 of them and relaxed 4, with PET-MAD-S choosing the optimiser's steps. DFT ranked them without spin, apart from the few that had a search for lower states. The lowest in this cell needn't be the real surface's form, nor one that it can reach.", "known_errors": "This kind's check against measurements passed for structures, and missed for energies and levels. In r²SCAN+rVV10, 25 bond lengths of adatoms on metals, Si and Ge were off by a mean 1.3% (0.03 Å), and the commonest site was right in all 30 layers, though for I on Ni(100) the lowest structure was a rebuilt one, and not the measured overlayer. It overbound H, O, Cl and I on metals by a mean 12% of the bond to the free atom (0.41 eV in 14 cases, against a mark of 8%), and by 28% in the four with a halogen. On those 14, rev-vdW-DF2 erred by 12% and RPBE by 5%. They take the lowest calculated coverage, which can be below the measured one. In r²SCAN+rVV10, eight changes of a work function, ionisation energy or electron affinity were off by a mean 38% (0.51 eV, against a mark of 25%), and 11 of 12 measured signs were right. The largest error was 87% (2.6 eV), for O on diamond, where the search found a rebuilt layer that the real surface needn't have. Against nine measured enthalpies of reactions among main-group gases, the bare electronic energies were off by a mean 2% (0.16 eV) in r²SCAN+rVV10, 8% in RPBE, 5% in rev-vdW-DF2 and 2% in HSE06. Against four of tungsten's fluorides, which also lack spin–orbit coupling, r²SCAN+rVV10 overbound by a mean 7% (0.9 eV). Removal energies haven't been checked against measurements, and aren't etch rates. They can jump by several eV between coverages, with how well the hole heals. Of about 1,600 whose remaining atoms another calculation also reached, a fifth were over 10% lower with the rest in its lowest known form. RPBE's removal energies can be far below the others'. In one test each on Si, TiN and HfO₂, relaxing the slabs in RPBE at its own volume raised them by 1, 5 and 19% (up to 0.65 eV), which closed under a fifth of that difference. A second search, twice as hard and from another seed, ended over 0.05 eV a cell above or below the first in 3 of 78 plain overlayers, and in 33 of 76 rebuilt layers. Those 33 differed by a median 3% of the mean reaction energy (0.04 eV), and four by over 10%. On the same structures and one k-point, VASP differed from our DFT code by a mean 0.7% in both 173 reaction energies (0.01 eV) and 100 removal energies (0.03 eV).", "lowest_structure_in_r²SCAN+rVV10": "The added atoms lie on the surface, and break none of its back bonds.", "reaction_energies_eV (negative is downhill)": [{"reaction": "1/2 S₂(g) → S(surface)", "mean_from_the_starting_surface": {"r²SCAN+rVV10": -1.91, "RPBE": -1.15, "rev-vdW-DF2": -1.65}, "methods_on_its_sign": "they agree", "mean_from_1_to_4_in_the_cell": {"r²SCAN+rVV10": -1.92, "RPBE": -1.17, "rev-vdW-DF2": -1.67}}, {"reaction": "S(g) → S(surface)", "mean_from_the_starting_surface": {"r²SCAN+rVV10": -4.33, "RPBE": -3.49, "rev-vdW-DF2": -4.11}, "methods_on_its_sign": "they agree"}, {"reaction": "H₂S(g) → S(surface) + H₂(g)", "mean_from_the_starting_surface": {"r²SCAN+rVV10": -1.09, "RPBE": -0.38, "rev-vdW-DF2": -0.88}, "methods_on_its_sign": "they agree"}], "taking_off_an_atom": {"about": "The energy to take one atom of the surface into the gas, alone or with ligands from within 5 Å. PET-MAD-S ranked up to 12 unlike atoms that have enough within that reach, mostly with only their own and the nearest others, and DFT relaxed what the easiest of those left behind. That had no further search, so each value is an upper bound on its reaction's energy in this cell. A lone atom was taken from a modified site. Bonds and moves are net changes, since a like atom can drop into the hole. Only these products were tried.", "from_this_surface": [{"leaves_as": "Ag(g)", "its_unpaired_electrons_in_r²SCAN+rVV10": 1, "energy_eV": {"r²SCAN+rVV10": 3.88, "RPBE": 2.44, "rev-vdW-DF2": 3.38}, "methods_on_the_sign": "they agree", "bonds_cut": {"Ag–Ag": 8, "Ag–S": 1}, "atoms_tried": 1, "largest_move_of_the_rest_Å": 0.16}], "from_the_starting_surface": [{"leaves_as": "Ag(g)", "its_unpaired_electrons_in_r²SCAN+rVV10": 1, "energy_eV": {"r²SCAN+rVV10": 3.69, "RPBE": 2.36, "rev-vdW-DF2": 3.23}, "methods_on_the_sign": "they agree", "bonds_cut": {"Ag–Ag": 8}, "atoms_tried": 1, "largest_move_of_the_rest_Å": 0.04}]}, "the_modified_layer": {"about": "All in r²SCAN+rVV10, as means over each group. For the surface's own atoms, two numbers are the values before and after the modification. Bonds are judged by distance. A back bond joins two of the starting surface's atoms, other than H and terminal groups, and counts as broken once it's 25% longer or another atom has gone into it. ICOHP (more negative for a stronger covalent bond, and not a bond energy) and the bond order ICOBI come from our DFT code's own, still provisional projection, and compare only between bonds of the same elements. Bader's charges are left out where their basins are in doubt. Löwdin's depend on the projection, and show only trends.", "added_atoms": [{"atoms": "4 S, bonded to 4 Ag", "height_over_those_Å": 1.4, "Bader_charge_e": -0.63, "Löwdin_charge_e": -0.76, "S–Ag": {"length_Å": 2.507, "ICOHP_eV": -1.56, "ICOBI": 0.27}}], "lowest_and_highest_added_atom_over_the_starting_top_Å": [1.43, 1.43], "mean_distance_to_the_nearest_like_added_atom_Å": {"S": 5.77}, "the_surface's_atoms": [{"atoms": "16 Ag, bonded to 1 S of the added atoms", "rise_Å": 0.03, "Bader_charge_e": [-0.02, 0.14], "change_of_Löwdin_charge_e": 0.22, "back_bonds_an_atom": {"before": 8.0, "kept": 8.0}, "kept_back_bonds": {"to": "Ag", "length_Å": [2.87, 2.884], "ICOHP_eV": [-0.65, -0.6], "ICOBI": [0.105, 0.091]}}], "broken_back_bonds_in_the_cell": 0}, "levels_eV": {"work_function_before_and_after": {"r²SCAN+rVV10": [4.28, 5.34], "RPBE": [4.05, 5.07], "rev-vdW-DF2": [4.53, 5.42]}, "its_change": {"r²SCAN+rVV10": 1.06, "RPBE": 1.02, "rev-vdW-DF2": 0.89}}, "other_structures": {"others_that_r²SCAN+rVV10_relaxed_to_within_0.01_to_0.2_eV_a_cell": 1, "some_with_other_sites_or_bonds (which needn't be the next lowest)": [{"r²SCAN+rVV10_energy_above_this_one_eV_a_cell": 0.99, "added_atoms": "3 S bonded to 4 Ag; 1 S bonded to 5 Ag. Broken bonds of the surface's own: 7. New ones: 3."}]}, "structure": {"about": "Relaxed in r²SCAN+rVV10, in Cartesian Å, and without its 48 deepest atoms.", "cell": [[11.53, 0.0, 0.0], [0.0, 11.53, 0.0], [0.0, 0.0, 28.0]], "added": ["S 8.65 8.65 11.55", "S 2.88 5.76 11.55", "S 8.65 2.88 11.55", "S 2.88 11.53 11.55"], "others": ["Ag 7.18 10.12 10.15", "Ag 1.41 7.23 10.15", "Ag 1.41 1.47 10.15", "Ag 7.18 4.35 10.15", "Ag 10.12 4.35 10.15", "Ag 4.35 7.23 10.15", "Ag 4.35 1.47 10.15", "Ag 10.12 7.18 10.15", "Ag 10.12 10.12 10.15", "Ag 4.35 10.06 10.15", "Ag 10.12 1.41 10.15", "Ag 1.41 4.30 10.15", "Ag 4.35 4.30 10.15", "Ag 7.18 7.18 10.15", "Ag 7.18 1.41 10.15", "Ag 1.41 10.06 10.15", "Ag 5.74 2.88 8.14", "Ag 11.50 5.76 8.14", "Ag 5.74 8.65 8.14", "Ag 11.50 0.00 8.14", "Ag 5.80 11.53 8.14", "Ag 5.80 5.76 8.14", "Ag 0.03 8.65 8.14", "Ag 0.03 2.88 8.14", "Ag 8.65 5.77 8.10", "Ag 8.65 0.00 8.10", "Ag 2.88 8.65 8.10", "Ag 2.88 2.88 8.10", "Ag 8.65 8.65 8.07", "Ag 2.88 5.77 8.07", "Ag 2.88 0.00 8.07", "Ag 8.65 2.88 8.07"]}, "run_times": ["r²SCAN+rVV10 relaxation of the starting surface in our DFT code, with other functionals' single points (80 atoms): 1,541 s on 16 vCPUs (AMD EPYC).", "r²SCAN+rVV10 relaxations of a gas in our DFT code, with other functionals' single points, 5 runs (1 to 3 atoms): 29 to 671 s each on 8 vCPUs (AMD EPYC).", "relaxations with the treatment undone, on the learned potential PET-MAD-S (1.6): 25 s on 32 vCPUs (Intel Xeon 6975P-C).", "r²SCAN+rVV10 relaxations of the surfaces that products leave behind, in our DFT code, with other functionals' single points, 2 runs (79 to 83 atoms): 731 to 1,852 s each on 32 vCPUs (AMD EPYC, AMD EPYC 9755).", "basin hopping on the learned potentials PET-MAD-XS and PET-MAD-S (1.6), 2 runs (84 atoms): 742 to 1,028 s each on 16 vCPUs (AMD EPYC).", "r²SCAN+rVV10 relaxations of a coverage's candidates in our DFT code, with other functionals' single points (84 atoms): 4,208 s on 32 vCPUs (AMD EPYC 9755).", "relaxations with a learned potential, and not DFT (84 atoms): 1 s on one shared H100."]}